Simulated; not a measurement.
{"formula": "C8H10Cl3PTi", "space_group": "P-1", "property": "band gap", "method": {"name": "HSE06, without phonons or spin–orbit coupling, but for the values that name the coupling", "program": "dft", "known_error": ""}, "notes": ["HSE06's band edges were sought on its k-mesh, at points where the ground state's bands lie at or near their edges, and where its own levels pointed to a narrower gap. So a place that symmetry doesn't fix is usually taken from those bands, and is only rough.", "Coordinates of k are in the reciprocal axes of the conventional cell."], "values": {"band_gap_eV": 3.16, "gap_type": "indirect, but nearly direct", "valence_top_at": "zone-boundary point k = (0.5, 0, −0.5)", "conduction_bottom_at": "zone-boundary point k = (0, 0, 0.5)", "least_direct_gap_eV": 3.18, "least_direct_gap_at": "near k = (−0.4, 0.08, 0.25)", "band_gap_with_spin_orbit_eV": 3.16}, "structure": {"cell": {"a": 6.643, "b": 6.902, "c": 12.78, "alpha": 102.96, "beta": 93.1, "gamma": 108.57}, "sites": [["Ti", "2i", 0.2301, 0.0661, 0.2031], ["C", "2i", 0.0095, 0.7307, 0.2371], ["C", "2i", 0.03, 0.2737, 0.874], ["C", "2i", 0.0777, 0.3363, 0.5836], ["C", "2i", 0.1561, 0.2904, 0.6869], ["C", "2i", 0.1514, 0.8091, 0.4606], ["C", "2i", 0.1512, 0.7417, 0.0731], ["C", "2i", 0.2236, 0.7521, 0.2681], ["C", "2i", 0.3041, 0.761, 0.3816], ["P", "2i", 0.3777, 0.7589, 0.1587], ["H", "2i", 0.0825, 0.5005, 0.6018], ["H", "2i", 0.184, 0.2837, 0.9121], ["H", "2i", 0.1614, 0.9741, 0.4719], ["H", "2i", 0.1863, 0.3206, 0.5236], ["H", "2i", 0.1541, 0.7497, -0.0105], ["H", "2i", 0.1962, 0.1453, 0.6672], ["H", "2i", 0.2006, 0.7906, 0.5396], ["H", "2i", 0.3035, 0.4167, 0.7293], ["H", "2i", 0.3167, 0.6063, 0.3817], ["H", "2i", 0.4663, 0.8757, 0.4066], ["Cl", "2i", 0.0527, 0.8223, 0.7854], ["Cl", "2i", 0.4059, 0.2304, 0.0861], ["Cl", "2i", 0.4362, 0.2493, 0.3607]], "relaxed_in": "r²SCAN+rVV10", "starting_structure": "a measured one from the Crystallography Open Database"}, "ground_state": {"method": "r²SCAN+rVV10", "program": "dft", "energy_above_hull_meV_per_atom": 96, "band_gap_eV": 2.27, "magnetic_order": "none"}, "notes_on_the_results": {"notes": ["Spin–orbit coupling doesn't change the gap in r²SCAN on this structure, and so is taken not to change HSE06's."]}, "run_times": {"this_property": ["HSE06 single point with band energies (46 atoms, 24 k-points, bands at 7 k-points): 39 s on 32 vCPUs (Intel Xeon).", "r²SCAN single point, 2 runs (46 atoms): 5 s (24 k-points) and 16 s (90 k-points) on 16 vCPUs (AMD EPYC).", "r²SCAN single point with band energies, 4 runs (46 atoms, 24 k-points): from 10 s (bands at 15 k-points) to 21 s (bands at 88 k-points) on 16 vCPUs (AMD EPYC), summing to 62 s.", "r²SCAN+SOC single point with band energies (46 atoms, 24 k-points, with a search for the band edges over many further k-points): 28 s on 16 vCPUs (AMD EPYC).", "Together these used 50 vCPU-minutes.", "Of these, the runs added for a study of the band edges with spin–orbit coupling (methods run: r²SCAN, r²SCAN+SOC) used 30 vCPU-minutes.", "A calculation may also rest on runs that weren't added for it."]}}